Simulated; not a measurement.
{"formula": "Fe3Sn2", "space_group": "R-3m", "property": "sound speeds, the Debye temperature, and rough estimates of the thermal conductivity", "method": {"name": "Christoffel's equation for sound, starting from the crystal as relaxed in RPBE", "program": "dft", "run_in": "RPBE", "by_quantity": ["Debye temperature, longitudinal speed of sound, transverse speed of sound: RPBE, from the elastic constants"], "in_general": "The elastic constants, from strained cells in the ground state's own method, give the speeds and the Debye temperature. Cahill's model gives the conductivity of a glass, and Slack's formula a rough one for the crystal, with no scattering calculated and the anharmonicity guessed from Poisson's ratio. In our test on 51 measured crystals, with r²SCAN's elastic constants, Slack's was typically off by a factor of 2.6, either way. The ground state's own program gives the stresses. Our own scripts fit the elastic constants to them, and apply the published formulas."}, "structure": {"cell": {"a": 5.38, "c": 20.044}, "sites": [["Fe", "18h", 0.1591, 0.8409, 0.4473], ["Sn", "6c", 0, 0, 0.1049], ["Sn", "6c", 0, 0, 0.3305]], "relaxed_in": "RPBE", "starting_structure": "a calculated one from the Materials Project"}, "values": {"longitudinal_sound_speed_of_a_polycrystal_in_km/s": 4.53, "shear_sound_speed_of_a_polycrystal_in_km/s": 2.59, "Debye_mean_of_the_sound_speeds_in_km/s": 2.87, "highest_sound_speed_in_any_direction_in_km/s": 4.76, "lowest_sound_speed_in_any_direction_in_km/s": 2.33, "acoustic_impedance_of_a_polycrystal_in_MRayl": 36.3, "Debye_temperature_from_the_elastic_constants_in_K": 334, "least_lattice_thermal_conductivity_at_300_K_by_Cahill's_model_in_W/(m_K)": 0.76, "lattice_thermal_conductivity_at_300_K_by_Slack's_formula_in_W/(m_K)": null}, "notes_on_the_results": {"notes": ["Sound, from the elastic constants by the DFT code's RPBE: in a polycrystal 4.53 km/s lengthwise and 2.59 in shear, from a bulk modulus of 92.5 GPa, a shear modulus of 54.0 GPa and a density of 8.03 g/cm³. Its acoustic impedance is 36.3 MRayl.", "The three waves' speeds in km/s are 4.71, 2.73 and 2.33 along a; 4.48, 2.54 and 2.54 along c. Over all directions they range from 2.33 to 4.76.", "Debye temperature: 334 K, from a mean speed of 2.87 km/s, which is over the single crystal's directions and weights the slowest waves most.", "Cahill's model gives 0.76 W/(m K) at 300 K for the conductivity that its lattice would have as a glass, which is roughly the least that it could have.", "In RPBE it is a metal, whose electrons carry and scatter heat, so Slack's estimate is left out."]}, "run_times": {"this_calculation": ["RPBE relaxation in a fixed cell for the elastic constants, 5 runs (10 atoms, 13×13×13 k-mesh, spin-polarised): from 75 s (3 steps) to 12 min (5 steps) on 16 vCPUs, summing to 32 min."]}}